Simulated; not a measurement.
{"formula": "Ta", "space_group": "Im-3m", "property": "the thermal expansion, the Grüneisen parameter, and the volume and bulk modulus when warm", "method": {"name": "quasi-harmonic phonons, starting from the crystal as relaxed in r²SCAN", "program": "The DFT code; the learned potential PET-OMAD; the learned potential PET-MAD; the learned potential PET-OMat", "settings": {"functional": "PBEsol", "axes": false}, "run_in": "PBEsol", "by_quantity": ["bulk modulus: PBEsol, Reuss's bound at 300 K, on the crystal relaxed again in that", "Grüneisen parameter, linear thermal expansion: PBEsol, quasi-harmonic to first order, at 300 K, on the crystal relaxed again in that", "heat capacity: PBEsol, quasi-harmonic to first order, at constant pressure, with the electrons' part, if any, at 300 K, on the crystal relaxed again in that", "mean linear thermal expansion: PBEsol, quasi-harmonic to first order, on the crystal relaxed again in that"], "in_general": "Phonons at a few wavevectors are calculated with the crystal pulled and pushed, after relaxing it in the chosen functional. Grüneisen's relation gives the expansion, at the volume of 0 K. Further anharmonicity and magnetic disorder are left out. For 50 simple crystals at 300 K, PBEsol and r²SCAN were typically 5–10% off measurement, and one time in ten a quarter off (Adachi, 2009; Corruccini and Gniewek, 1961; others). The DFT code gives the forces and stresses. Our own scripts take the compliance and the phonons by finite differences, and sum over the modes. Learned potentials, on structures that they relaxed, usually guide the choice of wavevectors and swelling.", "caveats": ["Learned potentials only chose its wavevectors and screened its stability.", "This first-order formula was chosen here over the full quasi-harmonic one because it matched measured expansions better, and this crystal may have been among those compared."]}, "values": {"mean_linear_thermal_expansion_at_300_K_by_PBEsol_in_10⁻⁶/K": 6.6, "mean_linear_thermal_expansion_from_300_to_1000_K_by_PBEsol_in_10⁻⁶/K": 6.9, "mean_Grüneisen_parameter_at_300_K_by_PBEsol": 1.72, "thermal_pressure_coefficient_at_300_K_by_PBEsol_in_MPa/K": 4.06, "Reuss_bulk_modulus_at_300_K_by_PBEsol_in_GPa": "203.1 (and 207.1 at 0 K without vibrations)", "heat_capacity_at_constant_pressure_at_300_K_by_PBEsol_in_J/(K·mol_of_atoms)": 25.4, "volume_at_300_K_with_vibrations_by_PBEsol_in_Å³_per_atom": "17.79 (and 17.68 without them)", "mean_linear_thermal_expansion_at_300_K_in_the_full_quasi-harmonic_approximation_by_PBEsol_in_10⁻⁶/K": 6.8, "share_of_the_positive_part_of_the_expansion_at_300_K_that_modes_with_a_negative_Grüneisen_parameter_cancel_by_PBEsol_in_%": 0}, "structure": {"cell": {"a": 3.305}, "sites": [["Ta", "2a", 0, 0, 0]], "relaxed_in": "r²SCAN", "starting_structure": "a measured one from the Crystallography Open Database"}, "notes_on_the_results": {"notes": ["Thermal expansion, quasi-harmonic to first order, in the DFT code with PBEsol, after relaxing the crystal again in that method, to 17.68 Å³ per atom. The phonons are frozen waves at 6 special wavevectors, in supercells of up to 8 atoms, with the crystal pulled and pushed by up to 0.8%. The wavevectors were chosen by the learned potentials PET-OMAD and PET-MAD, which give 7.8 and 6.4 × 10⁻⁶/K for the mean coefficient, on structures that the potentials relaxed and DFT didn't. In our tests such a set typically missed a denser one's mean coefficient by 1%, and one time in ten by 4%.", "At 300 K the mean linear coefficient is 6.6 × 10⁻⁶/K. The mean coefficient is 5.2 at 100 K, 6.3 at 200 K, 6.7 at 400 K, 6.8 at 500 K, 7.0 at 700 K, 7.2 at 1000 K and 7.4 at 1300 K, and averages 6.9 from 300 to 1000 K. The modes and the stiffness are kept as at 0 K, so a real crystal's coefficient usually rises further when hot.", "At 300 K the coefficient is the mean Grüneisen parameter, 1.72, times the heat capacity, 2.36 J/(K cm³), over three times the bulk modulus, 205.9 GPa by Reuss's bound, all at the volume that zero-point motion gives at 0 K. The first two multiply to the thermal pressure coefficient, by which the pressure rises at fixed volume: 4.06 MPa/K. The full quasi-harmonic approximation, which lets the crystal soften as it swells and here, as a simplification, takes each frequency as a straight line in the strain, gives 6.8 × 10⁻⁶/K, which is no surer.", "The lowest third of the modes, at 80 cm⁻¹ on average, have a Grüneisen parameter of 1.50, and add 1.9 × 10⁻⁶/K to the mean coefficient. For the middle third (122 cm⁻¹) those are 1.47 and 1.8, and for the highest (147 cm⁻¹) 2.25 and 2.7. In our test, a finer set of wavevectors typically moved such a parameter by under 0.1, but by up to 0.4, and a frequency by up to 6%. The electrons add 0.2 × 10⁻⁶/K to the mean coefficient. No mode at these wavevectors has a negative Grüneisen parameter.", "Zero-point motion changes the static crystal's volume by +0.17%, and warming to 300 K by a further +0.45%, which makes 17.79 Å³ per atom. That takes the bulk modulus from the static crystal's 207.1 GPa to 203.1. The heat capacity at 300 K is 25.2 J/(K·mol of atoms) at constant volume, and 25.4 at constant pressure. Of each, 0.9 is the electrons'.", "The calculated modes' frequencies follow, in cm⁻¹ at the volume of 0 K, with each one's Grüneisen parameter under an even pressure in brackets. At q = (1/4, 0, 0), which stands for 9.4% of the zone: 2 × 50 (1.62), 93 (1.88). At q = (1/2, 1/4, 0), which stands for 37.5% of the zone: 95 (1.56), 127 (1.08), 141 (2.44). At q = (3/4, 1/4, 1/4), which stands for 12.5% of the zone: 99 (0.52), 2 × 141 (2.12). At q = (1/4, 1/4, 1/4), which stands for 12.5% of the zone: 2 × 66 (1.56), 136 (1.81). At q = (1/2, 1/2, 1/4), which stands for 18.8% of the zone: 102 (1.52), 120 (1.65), 146 (2.69). At q = (3/4, 0, 0), which stands for 9.4% of the zone: 154 (2.00), 2 × 163 (1.79). Here q is in the reciprocal axes of the conventional cell.", "In DFT the crystal is stable at the wavevectors that were calculated, near the volume that zero-point motion gives it, and hasn't been tested elsewhere. The electrons are smeared by 0.25 eV, which can hide an instability that comes from states near the Fermi level. The crystal is stable throughout the zone in the learned potentials PET-OMAD, PET-MAD and PET-OMat, on structures that the potentials relaxed and DFT didn't. Left out are defects, melting and other changes of phase, and any anharmonicity beyond the modes' shift with strain."], "on_the_method": {"caveats": ["The wavevectors were chosen by the learned potentials PET-OMAD and PET-MAD, which give 7.8 and 6.4 × 10⁻⁶/K for the mean coefficient, on structures that the potentials relaxed and DFT didn't. In our tests such a set typically missed a denser one's mean coefficient by 1%, and one time in ten by 4%.", "For the middle third (122 cm⁻¹) those are 1.47 and 1.8, and for the highest (147 cm⁻¹) 2.25 and 2.7. In our test, a finer set of wavevectors typically moved such a parameter by under 0.1, but by up to 0.4, and a frequency by up to 6%."]}}, "run_times": {"this_calculation": ["PBEsol single point, 19 runs: from 1 s (1 atom, 8×8×8 k-mesh) to 12 s (8 atoms, 196 k-points) on 4 vCPUs (AMD EPYC), summing to 2.1 min.", "PBEsol relaxation, 2 runs (1 atom): 2 s (17×17×17 k-mesh, 5 steps) and 4 s (23×23×23 k-mesh, 4 steps) on 4 vCPUs (AMD EPYC).", "The learned potential PET-OMAD, relaxation, and quasi-harmonic phonons in supercells (1-atom unit cell): 19 s on 4 vCPUs (AMD EPYC).", "The learned potential PET-MAD, relaxation, and quasi-harmonic phonons in supercells (1-atom unit cell): 27 s on 4 vCPUs (AMD EPYC).", "The learned potential PET-OMat, relaxation, and quasi-harmonic phonons in supercells (1-atom unit cell): 21 s on 4 vCPUs (AMD EPYC).", "Together these used 13 vCPU-minutes."]}}